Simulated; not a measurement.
{"material": "amorphous SiO₂/largely crystalline HfO₂ with an oxide layer of 75% Lu and 25% Ga", "family": "dipole layers between amorphous silica and largely crystalline hafnia", "design": {"dopant": "Ga", "codopant": "Lu", "share": 75}, "added_cations_1e14_per_cm2": {"Ga": 1.81, "Lu": 5.44}, "method": "Learned potentials made this structure. NEP89 quenched the two films, and PET-MAD relaxed them, and then, with every mass set to 25 u, melted the middle of the stack at 5000 K, held it at 3200 K for 4.5 ps, cooled it to 1400 K in 9 ps and then to 100 K, and relaxed it. r²SCAN at 500 eV (PAW, Γ point, dipole correction) then relaxed it for up to 12 steps, towards 0.12 eV/Å. Atoms tagged 0 stayed where the potentials put them, and those tagged 2 moved as one body. The undoped stacks' and crystalline oxides' values were calculated beforehand in the DFT code, with the same PAW files. A threshold shift is the vacuum step of a blank, which is the same stack with a layer of HfO₂, less this stack's.", "check_against_measurements": "This method missed its check: for six elements, differences between mean shifts were 0.32 V off, where 0.25 was allowed and predicting no change gives 0.44. That supports a large change's direction, and not its size. The other quantities are unchecked. No measured shift was compared for Ga. No measured shift was compared for Lu.", "limits": "There is no silicon channel, gate metal or fixed charge, and the layer was put at the interface by hand. The potentials have no explicit long-range electrostatics. PET-MAD's energies favour large dipoles more than r²SCAN's do, so it probably exaggerates differences between layers. The slab's free faces can set its gap. The melt's height is fixed by an assumed volume for each oxide, which the added thickness mostly repeats.", "note": "This is one small glass. Its step scatters from glass to glass by 0.6 to 1.2 V, depending on the layer, so only the mean of many is a prediction. A state's shares are as the DFT code divides it among the atoms, and another division would give other shares.", "zero_of_the_shifts": "The blank only adds HfO₂ to HfO₂, which should shift nothing, yet its vacuum step lies 0.26 ± 0.05 V from that of the stack with no layer, for an unknown cause. So the zero of these shifts is unsure by about that much, and those from the blank were mostly more negative than the measured ones. This layer's mean shift is negative from the blank and positive from the stack with no layer, so the calculation doesn't show which way it moves a threshold.", "threshold_shift_of_all_cells_V": {"mean": -0.138, "standard_error": 0.07, "cells": 128, "mean_from_the_stack_with_no_layer": 0.127}, "r2SCAN": {"vacuum_step_hafnia_less_silica_eV": -1.762, "slab_gap_eV": 3.363, "highest_filled_state_shares": {"O": 0.92, "Si": 0.02, "Hf": 0.02, "Lu": 0.04, "Ga": 0.0}, "lowest_empty_state_shares": {"O": 0.44, "Si": 0.0, "Hf": 0.55, "Lu": 0.01, "Ga": 0.0}, "threshold_shift_V": 0.067, "largest_force_left_eV_per_angstrom": 0.099, "dopants": {"Ga": {"effective_coordination_number": 4.31, "oxygen_bond_angstrom": 1.872, "share_of_its_oxygens_on_Si": 0.0, "share_of_its_oxygens_on_Hf": 1.0}, "Lu": {"effective_coordination_number": 5.6, "oxygen_bond_angstrom": 2.265, "share_of_its_oxygens_on_Si": 0.47, "share_of_its_oxygens_on_Hf": 0.7}}, "Si_O_Si_bridges": 42, "oxygens_on_one_Si": 12, "O_O_bonds": 0}, "structure_from_the_learned_potentials": {"cell_angstrom": [10.5, 10.5, 29.0], "elements": "O O O O O Si Si O O O O O O O Si O O Si O O O Si Si Si Si O O Si O O O Si O Si O O O O O O O Si O O O Si O Si O O Si Si O O Si O Si O O Si Si O O O Si O Si O O Si O Si O O O O Hf Hf O Hf Hf O O O O O O O O Hf O O Hf Hf O Hf O Hf Hf O O O Hf O Hf Hf O Hf O Hf O O O O Hf O Hf Hf O Hf O Hf O Hf O O O O O O O O O O O O O O O Hf Hf Hf O O O O O O O Lu O Ga O Lu Lu O O Ga O O Lu Lu O Lu", "tags": "00010000110000011110000101110100111110010010011010111110110100111001111021121221221111122221212221111121122211212212122211121112221211222121211211111111111111111111", "positions_angstrom": [[8.595, 2.858, 5.331], [7.49, 2.323, 7.641], [4.572, 2.184, 7.925], [4.361, 6.167, 12.155], [8.938, 7.068, 8.582], [7.246, 3.088, 6.232], [4.482, 1.883, 6.336], [7.182, 4.684, 6.514], [7.914, 3.005, 11.777], [4.573, 0.169, 9.728], [0.291, 10.341, 7.995], [3.583, 8.041, 5.879], [9.866, 8.601, 6.289], [5.073, 6.066, 6.443], [10.054, 2.414, 5.933], [9.902, 4.914, 11.691], [1.858, 5.541, 12.176], [4.501, 1.796, 9.54], [3.048, 2.096, 10.183], [5.875, 2.416, 5.652], [7.478, 7.368, 6.481], [3.532, 6.531, 6.483], [8.811, 2.454, 8.563], [4.313, 7.82, 11.988], [6.568, 6.095, 7.017], [8.964, 3.718, 9.511], [2.064, 9.462, 10.37], [2.439, 2.127, 11.707], [2.935, 6.519, 8.004], [3.385, 4.904, 10.084], [10.207, 0.818, 5.595], [3.209, 9.513, 6.466], [3.293, 3.47, 12.34], [0.755, 9.003, 11.196], [0.581, 9.848, 12.554], [3.04, 0.982, 12.764], [8.965, 1.147, 9.522], [2.65, 5.409, 5.669], [6.499, 6.269, 8.638], [5.64, 2.6, 10.447], [4.184, 0.282, 6.091], [2.167, 3.931, 6.21], [0.957, 5.684, 9.666], [8.343, 9.506, 8.108], [10.048, 2.59, 7.543], [7.66, 6.764, 9.701], [5.784, 3.786, 13.131], [9.527, 10.202, 9.005], [7.625, 5.487, 10.712], [0.786, 3.398, 5.507], [3.307, 4.999, 11.716], [6.803, 0.971, 16.186], [9.97, 9.531, 10.357], [4.269, 8.176, 10.386], [0.611, 5.89, 11.242], [2.064, 4.099, 7.844], [3.523, 9.421, 9.638], [3.119, 8.506, 12.801], [1.741, 9.798, 5.871], [8.613, 4.269, 10.974], [8.673, 8.107, 7.313], [3.147, 9.31, 8.069], [0.361, 7.463, 11.447], [7.897, 8.096, 13.809], [7.375, 8.668, 12.342], [3.262, 2.797, 5.805], [2.335, 5.307, 8.915], [7.491, 7.934, 10.819], [5.88, 1.335, 12.76], [6.269, 2.66, 11.989], [7.951, 10.126, 12.156], [0.245, 10.005, 6.405], [3.952, 2.77, 23.603], [0.988, 4.394, 18.303], [5.421, 6.391, 20.011], [1.51, 2.77, 23.663], [7.237, 1.096, 19.574], [2.659, 4.519, 23.237], [9.159, 8.019, 21.649], [9.4, 8.342, 19.577], [0.071, 6.268, 22.139], [9.2, 9.774, 23.599], [2.381, 6.308, 19.664], [10.341, 6.562, 19.934], [10.382, 8.323, 17.816], [2.577, 9.469, 19.014], [7.828, 9.644, 19.306], [9.199, 2.774, 23.601], [6.758, 2.771, 23.656], [2.658, 1.019, 23.236], [6.439, 1.022, 21.838], [1.922, 1.047, 15.195], [7.905, 4.521, 23.23], [2.363, 4.149, 19.757], [1.51, 9.768, 23.662], [0.073, 2.771, 22.133], [9.162, 1.027, 21.645], [6.038, 4.527, 14.99], [1.639, 0.782, 19.491], [4.596, 7.6, 17.828], [5.7, 8.437, 12.681], [3.103, 2.246, 19.18], [2.658, 8.018, 23.239], [6.323, 2.526, 15.786], [0.624, 6.342, 18.048], [5.321, 6.272, 22.129], [6.435, 4.522, 21.839], [7.906, 8.02, 23.231], [8.786, 1.85, 18.963], [10.366, 1.184, 15.733], [3.911, 1.022, 21.651], [6.043, 4.886, 17.511], [6.759, 6.272, 23.654], [3.952, 9.774, 23.608], [6.417, 8.311, 18.575], [3.91, 8.025, 21.652], [3.62, 7.873, 19.632], [7.908, 1.022, 23.228], [1.187, 1.02, 21.847], [0.074, 9.769, 22.132], [8.663, 4.516, 18.344], [6.897, 5.029, 19.256], [0.914, 0.7, 17.717], [5.321, 2.771, 22.13], [0.642, 2.673, 20.035], [5.128, 6.357, 15.261], [6.138, 2.976, 19.727], [1.185, 4.522, 21.851], [1.512, 6.269, 23.669], [3.954, 6.272, 23.605], [5.247, 9.38, 19.918], [6.76, 9.772, 23.657], [3.735, 4.585, 18.409], [0.127, 9.869, 20.109], [9.156, 4.527, 21.646], [3.908, 4.525, 21.649], [9.2, 6.27, 23.61], [6.251, 0.978, 17.786], [1.187, 8.015, 21.85], [2.1, 9.981, 13.944], [5.32, 9.772, 22.133], [3.959, 5.853, 16.86], [7.787, 6.975, 19.07], [6.437, 8.022, 21.84], [5.654, 0.2, 15.298], [0.321, 9.492, 15.313], [0.866, 2.109, 11.604], [9.97, 3.003, 16.626], [3.315, 9.145, 15.386], [1.796, 9.251, 16.936], [6.977, 8.462, 16.631], [9.998, 3.151, 18.546], [2.21, 6.876, 16.923], [4.511, 1.846, 14.203], [4.841, 2.868, 17.796], [8.328, 0.442, 16.092], [7.902, 4.874, 15.102], [9.042, 4.612, 16.427], [9.78, 1.656, 14.013], [9.875, 6.254, 16.424], [9.539, 1.031, 12.111], [8.978, 8.259, 15.677], [4.172, 3.914, 15.852], [5.434, 8.543, 15.026]]}, "structure_after_r2SCAN": {"cell_angstrom": [10.5, 10.5, 29.0], "elements": "O O O O O Si Si O O O O O O O Si O O Si O O O Si Si Si Si O O Si O O O Si O Si O O O O O O O Si O O O Si O Si O O Si Si O O Si O Si O O Si Si O O O Si O Si O O Si O Si O O O O Hf Hf O Hf Hf O O O O O O O O Hf O O Hf Hf O Hf O Hf Hf O O O Hf O Hf Hf O Hf O Hf O O O O Hf O Hf Hf O Hf O Hf O Hf O O O O O O O O O O O O O O O Hf Hf Hf O O O O O O O Lu O Ga O Lu Lu O O Ga O O Lu Lu O Lu", "tags": "00010000110000011110000101110100111110010010011010111110110100111001111021121221221111122221212221111121122211212212122211121112221211222121211211111111111111111111", "positions_angstrom": [[8.595, 2.858, 5.331], [7.49, 2.323, 7.641], [4.572, 2.184, 7.925], [4.405, 6.165, 12.112], [8.938, 7.068, 8.582], [7.246, 3.088, 6.232], [4.482, 1.883, 6.336], [7.182, 4.684, 6.514], [7.967, 2.96, 11.71], [4.562, 0.166, 9.744], [0.291, 10.341, 7.995], [3.583, 8.041, 5.879], [9.866, 8.601, 6.289], [5.073, 6.066, 6.443], [10.054, 2.414, 5.933], [9.945, 4.868, 11.689], [1.898, 5.534, 12.174], [4.539, 1.787, 9.509], [3.083, 2.182, 10.062], [5.875, 2.416, 5.652], [7.478, 7.368, 6.481], [3.532, 6.531, 6.483], [8.811, 2.454, 8.563], [4.335, 7.795, 11.898], [6.568, 6.095, 7.017], [8.95, 3.746, 9.474], [2.051, 9.402, 10.301], [2.458, 2.158, 11.556], [2.935, 6.519, 8.004], [3.397, 4.91, 10.072], [10.207, 0.818, 5.595], [3.209, 9.513, 6.466], [3.315, 3.456, 12.31], [0.756, 8.955, 11.143], [0.6, 9.878, 12.45], [3.087, 0.954, 12.485], [8.985, 1.15, 9.525], [2.65, 5.409, 5.669], [6.499, 6.269, 8.638], [5.708, 2.576, 10.366], [4.184, 0.282, 6.091], [2.167, 3.931, 6.21], [0.97, 5.705, 9.676], [8.343, 9.506, 8.108], [10.048, 2.59, 7.543], [7.667, 6.765, 9.682], [5.913, 3.962, 12.894], [9.527, 10.202, 9.005], [7.686, 5.524, 10.732], [0.786, 3.398, 5.507], [3.346, 4.997, 11.698], [7.116, 1.047, 15.957], [9.954, 9.458, 10.314], [4.307, 8.145, 10.302], [0.632, 5.872, 11.257], [2.064, 4.099, 7.844], [3.534, 9.406, 9.619], [3.05, 8.424, 12.608], [1.741, 9.798, 5.871], [8.641, 4.269, 10.96], [8.673, 8.107, 7.313], [3.147, 9.31, 8.069], [0.34, 7.438, 11.489], [7.89, 8.232, 13.685], [7.344, 8.766, 12.21], [3.262, 2.797, 5.805], [2.335, 5.307, 8.915], [7.46, 7.978, 10.741], [5.799, 1.456, 12.76], [6.297, 2.686, 11.915], [7.903, 10.23, 12.015], [0.245, 10.005, 6.405], [4.376, 2.922, 23.23], [1.471, 4.52, 17.883], [5.898, 6.582, 19.625], [1.935, 2.921, 23.291], [7.762, 1.232, 19.286], [3.084, 4.67, 22.865], [9.584, 8.17, 21.276], [9.803, 8.47, 19.225], [0.496, 6.42, 21.766], [9.625, 9.925, 23.226], [2.818, 6.425, 19.329], [10.785, 6.7, 19.569], [10.713, 8.431, 17.446], [2.95, 9.651, 18.672], [8.193, 9.736, 19.094], [9.624, 2.925, 23.229], [7.183, 2.922, 23.283], [3.083, 1.17, 22.864], [6.864, 1.173, 21.465], [2.285, 1.184, 14.908], [8.33, 4.672, 22.858], [2.773, 4.32, 19.416], [1.935, 9.919, 23.289], [0.498, 2.922, 21.76], [9.587, 1.178, 21.273], [6.346, 4.551, 14.753], [2.016, 0.957, 19.145], [4.946, 7.729, 17.496], [5.681, 8.499, 12.586], [3.496, 2.377, 18.848], [3.083, 8.169, 22.866], [6.719, 2.616, 15.598], [0.902, 6.424, 17.629], [5.746, 6.423, 21.756], [6.86, 4.673, 21.466], [8.331, 8.171, 22.858], [9.266, 1.958, 18.534], [10.664, 1.296, 15.47], [4.336, 1.173, 21.279], [6.485, 4.971, 17.17], [7.184, 6.423, 23.282], [4.377, 9.925, 23.236], [6.788, 8.354, 18.39], [4.335, 8.176, 21.279], [3.954, 8.056, 19.278], [8.333, 1.173, 22.856], [1.612, 1.171, 21.475], [0.499, 9.92, 21.76], [9.131, 4.677, 17.967], [7.35, 5.139, 18.894], [1.271, 0.863, 17.391], [5.746, 2.922, 21.757], [1.033, 2.851, 19.675], [5.412, 6.381, 15.049], [6.622, 3.1, 19.44], [1.61, 4.673, 21.479], [1.937, 6.42, 23.297], [4.379, 6.423, 23.233], [5.586, 9.502, 19.598], [7.184, 9.923, 23.284], [4.268, 4.698, 18.208], [0.53, 10.009, 19.746], [9.581, 4.678, 21.274], [4.333, 4.676, 21.276], [9.625, 6.422, 23.238], [6.682, 1.079, 17.587], [1.612, 8.166, 21.477], [2.264, 9.991, 13.672], [5.745, 9.923, 21.76], [4.272, 5.924, 16.628], [8.254, 7.062, 18.768], [6.862, 8.173, 21.467], [5.876, 0.273, 15.238], [0.625, 9.651, 15.071], [0.89, 2.159, 11.411], [10.364, 3.161, 16.241], [3.578, 9.259, 15.085], [2.127, 9.362, 16.652], [7.342, 8.521, 16.464], [10.44, 3.3, 18.143], [2.542, 7.004, 16.635], [4.349, 1.946, 14.192], [5.284, 2.933, 17.568], [8.636, 0.465, 15.806], [8.22, 4.899, 14.674], [9.378, 4.718, 15.988], [9.998, 1.793, 13.8], [10.169, 6.385, 16.014], [9.589, 1.063, 11.964], [9.226, 8.439, 15.412], [4.453, 3.881, 15.642], [5.723, 8.615, 14.935]]}, "run_times": ["melt and quench of 2 cells with the learned potential PET-MAD, 64 runs (164 atoms): 2,304 to 6,166 s each on 4 vCPUs (AMD EPYC, Intel Xeon).", "r²SCAN relaxation, 128 runs (164 atoms): 111 to 1,505 s each on 16 vCPUs (AMD EPYC, Intel Xeon).", "HSE06 single point, 4 runs (164 atoms): 470 to 1,416 s each on 16 vCPUs (AMD EPYC, Intel Xeon)."]}